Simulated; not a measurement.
{"formula": "K2BeF4", "space_group": "Pnma", "property": "spin–orbit splittings at the band edges", "method": {"name": "r²SCAN with spin–orbit coupling", "program": "dft", "known_error": "In our tests on 11 semiconductors with no atom heavier than tellurium, r²SCAN's split-off energies were typically 5% under the measured ones (in Carrier and Wei, arXiv:cond-mat/0403409), while its gaps are usually too narrow, and its spin splittings have had only one test against measurement (Sakano et al., arXiv:1205.3005)."}, "notes": ["The bands, and so the gap, were made self-consistent with spin–orbit coupling, with no atom moved.", "The crystal has an inversion, which with time reversal keeps every level twofold, so no band's spins are split.", "The remaining notes are on the crystal's structure and ground state.", "The gap of a halide in r²SCAN is typically 25 to 35% too narrow, by our tests."], "caution": "The crystal's structure or ground state is in some doubt; see the notes after the results.", "values": {"r²SCAN_gap_without_the_coupling_eV": 8.12, "r²SCAN_gap_with_the_coupling_eV": 8.12, "valence_top_at": "Γ", "conduction_bottom_at": "Γ", "valence_spin_splitting_meV": 0, "valence_spin_splitting_coefficient_α_eV_Å": 0, "conduction_spin_splitting_meV": 0, "conduction_spin_splitting_coefficient_α_eV_Å": 0}, "structure": {"cell": {"a": 7.286, "b": 5.614, "c": 9.802}, "sites": [["K", "4c", 0.0143, 0.25, 0.1906], ["K", "4c", 0.3424, 0.25, 0.9075], ["Be", "4c", 0.2656, 0.25, 0.5799], ["F", "4c", 0.1919, 0.25, 0.4307], ["F", "4c", 0.4772, 0.25, 0.5856], ["F", "8d", 0.1893, 0.0252, 0.6517]], "relaxed_in": "r²SCAN", "starting_structure": "a measured one from the Crystallography Open Database"}, "ground_state": {"method": "r²SCAN", "program": "dft", "energy_above_hull_meV_per_atom": 0, "magnetic_order": "none"}, "notes_on_the_results": {"notes": ["Without the coupling, neither edge is a threefold level that lies clear of the other bands, so no split-off energy is given.", "The remaining notes are on the crystal's structure and ground state.", "Learned potentials relaxed some other structures of this formula and put them higher, and DFT didn't calculate them, so one may still be lower."]}, "run_times": {"this_property": ["r²SCAN+SOC single point with band energies (28 atoms, 24 k-points, with a search for the band edges over many further k-points): 17 s on 16 vCPUs (AMD EPYC)."]}}